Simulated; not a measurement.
{"step": "CH2CHCCH* → CH2CHCC* + H*", "face": "CoAl(110)", "about": "Part of a network of reactions for the thermal atomic layer deposition of CoAl on itself. The slab was cut from the crystal at rev-vdW-DF2's lattice (a = 2.839 Å), and is 6.2 Å thick, with its lowest 50% of atoms held and Al and Co outermost. It's the face that NiAl and RhAl have lowest in rev-vdW-DF2, and its surface energy is 5% above that of CoAl's own lowest, (210), at the middle of the film's range of chemical potentials. In rev-vdW-DF2's tests of this slab with Cl, CO and an adatom, a finer k-mesh than the energies' moved an energy of adsorption by up to 0.02 eV (0.8%), a wider cell (where the site was the same) by 0.006 eV (0.3%), and more held layers by 0.04 eV (1.9%), where the percentages are of those energies' mean size. The clean slab has no moment in rev-vdW-DF2, but r²SCAN+rVV10 has a magnetic state that is 41 meV an atom lower, which isn't used.", "method": "Plane-wave PAW DFT in our DFT code. rev-vdW-DF2 made the structures and vibrations, from starts that learned potentials proposed, and r²SCAN+rVV10, optB88-vdW and RPBE are single points on those structures. optB88-vdW is close kin to rev-vdW-DF2, so their agreement shows little, and RPBE has no dispersion, so it binds large fragments too weakly. A star marks what is adsorbed. Each fragment is alone in its cell on a clean face, where a film that grows is crowded and rough. Energies are electronic, with no zero-point energy unless they say so. The slab is Al32Co32, with its lowest 32 atoms held, in a cell of 0.91 nm² by 22.5 Å, with a dipole correction. Its k-mesh is 2×2 shifted for structures and 3×3 shifted for energies, which are extrapolated from a Gaussian smearing of 0.2 eV. Each energy had a search for lower electronic states. rev-vdW-DF2's also tested for a magnet, and the other methods have spin only where it found one. Wavenumbers are with the slab held still, so by the reduced mass the stretch of a bond to one of its atoms is too low, by up to about half where that atom is much the lighter. Reactants and products are each at their lowest found, and apart, from runs that aren't among those timed here. Free molecules and solids were relaxed in rev-vdW-DF2 too, in cells and meshes of their own, and each method has one cutoff for them and the slab. Atoms count as bonded within 1.22 times the sum of their covalent radii plus 0.1 Å, and hollows of different stacking aren't told apart.", "search": "The learned potential PET-MAD began 18 scans and 40 guesses with the bonds half made, and refined the lowest, which it also tried at 24 other places. Another learned potential climbed from 32 copies of the lowest tops. DFT tried 3 of the lowest paths, and a lower one may exist. Moves between sites and conformers are taken to be faster than the step. One calculator jumped between all these structures, which is the likely cause of any warning on its trajectory's energy.", "known_errors": ["Against 15 barriers of small molecules on Ru, Rh, Ir and NiAl, derived from measurements (three are those of functionals that match molecular beams, one of them RPBE), the mean absolute error was 0.41 eV (46% of the mean size) in rev-vdW-DF2, 0.50 (55%) in r²SCAN+rVV10, 0.35 (39%) in optB88-vdW and 0.16 (18%) in RPBE. On average rev-vdW-DF2 put the 7 from the gas 0.56 eV (77%) too low, the 5 splittings on the surface 0.29 eV (31%) too low and the 3 recombinations 0.28 eV (22%) too high. In rev-vdW-DF2, 29 differences between them of over 0.2 eV (0.87 on average) were 58% off, and 86% had the right sign. So rev-vdW-DF2 missed our pass mark (0.2 eV and 25%, with differences under 50% off and 85% right in sign). RPBE met it. Trends between faces are barely tested. No measured case had a halogen, a precursor or a large ligand, or was on Mo or a silicide.", "A random 162 steps were searched again on PET-MAD alone, about three times as hard and from another seed. In rev-vdW-DF2 its top was over 0.1 eV lower (about 14% of a typical barrier) in 24, and that much higher in 11. Only 10 of the lower ones were converged saddles that lead to the products, and those were at most 0.5 eV lower.", "As a test of the program alone, VASP made r²SCAN+rVV10 single points on the same structures for 1099 steps of smaller fragments without spin. Its barriers differed from our DFT code's by a mean 0.004 eV (0.6% of their mean size), and by at most 0.03."], "outcome": "The top is a saddle that was converged on DFT's forces, with a negative curvature along its mode. DFT relaxations from its two sides gave the structures before and after it. Those could stop at 0.05 eV/Å, so either may be a shelf and no true minimum.", "top_above_the_reactants_eV": {"rev-vdW-DF2": 0.92, "r²SCAN+rVV10": 1.06, "optB88-vdW": 0.93, "RPBE": 0.91, "range": "0.15 eV, 16% of their mean size (0.14 eV without RPBE)"}, "top_above_the_free_molecule_eV": {"rev-vdW-DF2": -2.21, "r²SCAN+rVV10": -2.63, "optB88-vdW": -1.93, "RPBE": -0.94, "range": "1.69 eV, 88% of their mean size (0.70 eV without RPBE)", "signs": "agree"}, "reaction_energy_eV": {"rev-vdW-DF2": 0.01, "r²SCAN+rVV10": 0.06, "optB88-vdW": 0.01, "RPBE": -0.02, "range": "0.08 eV, of values near zero (0.05 eV without RPBE)", "signs": "too near zero to tell"}, "rates": {"about": "By transition-state theory, at kT/h over the highest in free energy of the top and the two sides, with no tunnelling, diffusion or count of equivalent paths. Where two fragments meet, a constant is per site, and is to be multiplied by both coverages. The adsorbate's atoms vibrate harmonically on a rigid slab, with imaginary modes and those under 50 cm⁻¹ raised to that, which understates the entropy of what is loosely bound.", "°C": [200, 300, 400], "forward": {"rev-vdW-DF2_zero_point_change_to_the_top_eV": -0.17, "rev-vdW-DF2_prefactor_over_the_top_at_300_°C_per_s": "3.3e+13", "log10_rate_constant_per_s": {"rev-vdW-DF2": [5.4, 6.9, 8.0], "r²SCAN+rVV10": [3.9, 5.7, 6.9], "optB88-vdW": [5.2, 6.8, 7.9], "RPBE": [5.5, 7.0, 8.1], "range": [1.6, 1.3, 1.2], "range_without_RPBE": [1.5, 1.2, 1.1]}}, "backward": {"rev-vdW-DF2_zero_point_change_to_the_top_eV": -0.02, "rev-vdW-DF2_prefactor_over_the_top_at_300_°C_per_s": "9.5e+12", "log10_rate_constant_per_s": {"rev-vdW-DF2": [3.4, 5.2, 6.4], "r²SCAN+rVV10": [2.5, 4.4, 5.7], "optB88-vdW": [3.3, 5.1, 6.3], "RPBE": [3.3, 5.0, 6.2], "range": [0.9, 0.8, 0.7], "range_without_RPBE": [0.9, 0.8, 0.7]}}, "from_the_gas": {"about": "Of an ideal gas that is trapped at every collision, and then either leaves or takes this step, on 15 sites a nm².", "collisions_per_site_and_s_at_10_Pa": [11000.0, 10000.0, 9400.0], "log10_chance_per_collision": {"rev-vdW-DF2": [0.0, 0.0, 0.0], "r²SCAN+rVV10": [0.0, 0.0, 0.0], "optB88-vdW": [0.0, 0.0, 0.0], "RPBE": [0.0, 0.0, 0.0], "range": [0.0, 0.0, 0.0], "range_without_RPBE": [0.0, 0.0, 0.0]}}}, "in_rev-vdW-DF2": {"apart": {"CH2CHCCH*": "C to 2 Al and 1 Co (×2); C to 1 Co; C to 1 Al and 2 Co; H to 1 Co", "CH2CHCC*": "C to 1 Al and 2 Co; C to 1 Co; C to 1 Al and 1 Co; H to 1 Co", "H*": "H to 2 Co"}, "along_the_path": {"before": {"eV_against_the_top_on_the_structures_mesh": -0.61, "parting_C1–H2_Å": 1.1, "bonded": "C to 1 Al and 2 Co; C to 2 Al and 1 Co; C to 1 Al; C to 1 Al and 1 Co; H to 1 Co"}, "top": {"eV_against_the_top_on_the_structures_mesh": 0.0, "parting_C1–H2_Å": 1.59, "bonded": "C to 1 Al and 2 Co; H to 1 Co (×2); C to 1 Co; C to 1 Al and 1 Co"}, "after": {"eV_against_the_top_on_the_structures_mesh": -0.75, "parting_C1–H2_Å": 2.9, "bonded": "C to 1 Al and 2 Co; H to 2 Co; C to 1 Co; C to 1 Al and 1 Co; H to 1 Co"}}, "at_the_top": {"bonds_to_the_slab_Å": {"C1–Co(s)": [1.82, 1.97], "C1–Al(s)": [2.15], "H2–Co(s)": [1.53], "C3–Co(s)": [1.97], "C6–Co(s)": [2.08], "C6–Al(s)": [2.39], "H7–Co(s)": [1.69]}, "own_bonds_Å": {"C1–C3": 1.32, "C3–C4": 1.39, "C4–H5": 1.1, "C4–C6": 1.43, "C6–H7": 1.19, "C6–H8": 1.1}, "bader_charge_e": -1.34, "bader_charges_e": {"C1": -0.7, "H2": -0.04, "C3": -0.33, "C4": -0.0, "H5": 0.06, "C6": -0.36, "H7": -0.0, "H8": 0.03}, "work_function_eV": {"clean": 5.0, "with_it": 4.38}, "d_band_centre_of_the_bonded_atoms_when_clean_eV": -0.72, "largest_move_of_a_slab_atom_Å": 0.23, "wavenumbers_cm-1": "817i 120 203 248 268 320 357 380 396 498 584 718 796 944 1020 1078 1159 1319 1377 1674 1805 2070 3024 3039", "structure_Å": "C1 0.00 0.00 1.15; H2 0.33 1.51 1.53; C3 -0.60 -1.07 1.66; C4 -0.88 -2.22 2.39; H5 -0.38 -2.41 3.34; C6 -1.78 -3.19 1.85; H7 -2.86 -2.76 1.60; H8 -1.88 -4.09 2.47; Al(s) 1.48 -1.00 -0.05; Co(s) 0.49 1.34 0.02; Co(s) -1.19 -0.80 -0.21; Al(s) -0.24 -3.26 0.03; Co(s) -2.66 -3.17 -0.03"}}, "notes": ["No barrier was sought between the gas and its adsorbed state."], "run_times": ["a search for a fragment's poses with the learned potential PET-MAD (72 atoms): 355 s on 16 vCPUs (AMD EPYC).", "a search for a step's saddles with the learned potential PET-MAD (72 atoms): 523 s on 16 vCPUs (AMD EPYC).", "rev-vdW-DF2 search for a saddle and its ends in our DFT code, with the learned potential PET-MAD choosing the steps, 2 runs (72 atoms): 480 to 500 s each on 16 vCPUs (AMD EPYC).", "rev-vdW-DF2 relaxation of a slab in our DFT code (64 atoms): 17 s on 16 vCPUs (AMD EPYC).", "rev-vdW-DF2 single point on a slab in our DFT code, with a search for lower electronic states, 3 runs (64 to 72 atoms): 11 to 391 s each on 16 vCPUs (AMD EPYC).", "r²SCAN+rVV10 single point on a slab in our DFT code, with a search for lower electronic states, 2 runs (64 to 72 atoms): 62 to 105 s each on 16 vCPUs (AMD EPYC).", "optB88-vdW single point on a slab in our DFT code, with a search for lower electronic states, 2 runs (64 to 72 atoms): 23 to 62 s each on 16 vCPUs (AMD EPYC).", "RPBE single point on a slab in our DFT code, with a search for lower electronic states, 2 runs (64 to 72 atoms): 15 to 35 s each on 16 vCPUs (AMD EPYC).", "searches for saddles and their ends with a learned potential, and not DFT (72 atoms): 25 s on one shared H100.", "rev-vdW-DF2 force constants of an adsorbate by finite differences in our DFT code, 2 runs (72 atoms): 282 to 384 s each on 16 vCPUs (AMD EPYC)."]}